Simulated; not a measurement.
{"material": "amorphous Sn₆₃Zn₃₇ oxide", "family": "amorphous oxide semiconductors", "design": {"base": "Zn", "second": "Sn", "second_percent": 63, "third": null, "third_percent": 0, "fourth": null, "fourth_percent": 0}, "nominal_atomic_percent": {"O": 61.98, "Sn": 23.95, "Zn": 14.07}, "method": "One cell of this glass, which learned potentials quenched from the melt and DFT then relaxed. One cell's values scatter about the glass's. Springs kept the hot anions from pairing. So fast a quench leaves more disorder than a real glass has, and the composition may really crystallise or unmix. VASP then calculated the cells in r²SCAN+rVV10 at one k-point, without spin. A cell counts as relaxed if no force is over 0.15 eV/Å. A learned potential proposes how the ions follow a strain or a field, and directions in which it slides are pinned. That can leave one cell's modulus a fifth too high. The moduli are Voigt's averages, an upper bound. Neighbours are counted within 1.32 times the cation's usual distance to its three nearest anions, and their means are over the cations. The mean bond length averages each kind of bond's median. The formation energy is from the elements' crystals and molecules, whose runs had their own cutoff and k-meshes, with no correction. The electrons' responses are plain r²SCAN's. ε∞ is from our DFT code, by perturbation theory on a 3×3×3 mesh, with the cells as VASP had relaxed them. The ions' part of κ is VASP's, with Born charges from a finite field at one k-point. The spectrum is VASP's, of independent electrons on a 3×3×3 mesh, with the empty bands raised by HSE06's shift. Tauc's line is fitted where α is 30,000 to 200,000 per cm, and no gap is given where it ends well below the cells' lowest transitions. The index is at 633 nm, from our DFT code's ε∞, with that spectrum's dispersion.", "check_against_measurements": {"summary": "Against measurements on dense films and bulk glasses of oxides and oxynitrides, this method's mean error, and its root-mean-square error in a change, were: density 1% low and 5% (45 cases); Young's modulus 18% low and 21% (29 cases); index 1% high and 3% (34 cases); dielectric constant κ 3% low and 37% (76 cases); Tauc gap 13% low and 23% (31 cases, and 1 with no value). Over amorphous materials of all sorts, they were 1% high and 2% for 50 bond lengths, and 1% high and 13% for 53 coordination numbers. No formation energy or thermal conductivity was compared. Those cases had ε∞ from VASP's finite field at one k-point, so the index and κ with our DFT code's ε∞ haven't been compared with measurements.", "properties": {"density": {"bar": "met", "least_change_taken_as_resolved": "12%"}, "Young's modulus": {"bar": "missed, with an error in a change of 21% (23% among films), against a bar of 11% and 64% for predicting no change", "least_change_taken_as_resolved": "26%"}, "refractive index": {"bar": "missed, with an error in a change of 4.1% among films, against a bar of 3.5% and 19% for predicting no change", "least_change_taken_as_resolved": "7%"}, "dielectric constant κ": {"bar": "missed, with an error in a change of 37% (45% among films), against a bar of 15% and 90% for predicting no change", "least_change_taken_as_resolved": "57%"}, "mean bond length": {"bar": "missed, with an error in a change of 2.7% among films, against a bar of 2% and 22% for predicting no change", "least_change_taken_as_resolved": "4%"}, "mean coordination number": {"bar": "missed, with an error in a change of 13% (15% among films), against a bar of 10% and 69% for predicting no change", "least_change_taken_as_resolved": "17%"}}}, "atoms_in_the_cell": {"O": 62, "Sn": 24, "Zn": 14}, "density_g_per_cm3": 6.479, "youngs_modulus_gpa": 124.915, "mean_coordination": 5.526, "mean_bond_length_angstrom": 2.059, "formation_energy_ev_per_atom": -1.717, "static_dielectric_constant": 15.276, "refractive_index": 2.14, "bulk_modulus_gpa": 101.275, "shear_modulus_gpa": 48.251, "electronic_dielectric_constant": 4.346, "hse06_gap_between_levels_at_gamma_ev": 2.194, "failures": [], "structure_from_the_learned_potential": {"cubic_cell_side_angstrom": 10.696, "positions_angstrom": {"O": [[3.744, 3.307, 4.609], [1.745, 9.836, 7.847], [0.539, 3.885, 7.468], [3.624, 8.308, 6.203], [8.385, 3.512, 1.642], [0.142, 2.294, 1.348], [9.203, 5.231, 5.574], [2.851, 2.861, 2.047], [6.115, 9.373, 6.413], [3.421, 8.449, 3.185], [8.402, 3.271, 7.514], [9.928, 0.601, 9.421], [4.448, 0.325, 4.299], [6.707, 1.21, 9.609], [7.752, 0.677, 6.78], [5.708, 2.005, 1.723], [7.012, 10.299, 3.651], [2.116, 0.509, 5.592], [3.764, 10.528, 1.6], [2.769, 5.457, 1.841], [3.903, 7.705, 0.635], [8.684, 8.04, 2.538], [0.999, 7.731, 1.652], [0.143, 4.758, 2.576], [1.375, 10.357, 0.306], [3.735, 4.729, 10.019], [6.242, 4.025, 10.53], [4.752, 10.055, 9.421], [7.087, 8.971, 9.002], [9.778, 10.622, 4.714], [1.582, 7.918, 9.619], [9.062, 5.835, 0.453], [1.473, 0.587, 2.717], [1.006, 4.975, 10.338], [9.182, 3.113, 9.963], [6.431, 3.486, 5.339], [7.156, 6.482, 7.894], [3.772, 1.974, 10.468], [6.378, 6.631, 0.062], [9.811, 9.278, 7.55], [1.036, 7.74, 6.426], [5.384, 4.927, 2.199], [1.031, 2.738, 4.276], [6.32, 6.202, 5.38], [3.007, 3.11, 7.315], [9.844, 6.255, 8.195], [8.845, 2.493, 4.085], [9.545, 8.531, 10.186], [5.814, 4.133, 7.783], [1.285, 5.654, 4.876], [3.738, 6.042, 4.185], [4.584, 7.34, 8.549], [10.544, 1.393, 6.727], [2.203, 5.857, 7.659], [8.873, 0.691, 2.008], [1.178, 8.96, 4.197], [1.336, 2.406, 9.539], [6.222, 9.71, 1.077], [8.459, 8.099, 5.482], [5.873, 7.812, 3.058], [7.743, 5.44, 3.145], [4.88, 1.05, 7.087]], "Sn": [[1.926, 1.567, 0.645], [10.24, 2.364, 8.435], [6.297, 10.647, 8.041], [2.178, 4.186, 8.836], [1.998, 4.368, 3.414], [0.559, 9.93, 6.065], [8.67, 7.786, 8.468], [2.616, 7.84, 7.954], [5.479, 8.306, 10.195], [10.396, 1.41, 3.308], [7.885, 9.972, 5.411], [0.246, 5.767, 6.663], [7.299, 5.178, 1.163], [4.449, 3.599, 0.898], [2.351, 7.446, 4.81], [4.774, 2.927, 6.449], [7.587, 7.178, 3.987], [0.359, 9.599, 9.349], [10.209, 4.198, 0.727], [5.212, 0.653, 0.26], [7.448, 4.895, 6.621], [5.131, 9.763, 2.984], [1.895, 9.392, 2.157], [4.279, 6.713, 2.317]], "Zn": [[5.409, 5.5, 9.2], [9.333, 4.436, 3.754], [1.938, 6.583, 0.334], [9.866, 7.473, 1.124], [2.98, 1.491, 3.856], [8.029, 9.681, 1.988], [9.189, 1.364, 0.288], [8.76, 2.121, 5.962], [7.214, 3.049, 9.143], [7.433, 2.094, 2.625], [5.31, 4.713, 4.257], [5.657, 7.517, 6.781], [1.564, 2.333, 6.202], [3.868, 10.362, 6.04]]}}, "structure_relaxed_by_dft": {"cubic_cell_side_angstrom": 10.683, "positions_angstrom": {"O": [[3.726, 3.312, 4.599], [1.747, 9.828, 7.838], [0.533, 3.883, 7.452], [3.626, 8.293, 6.189], [8.365, 3.496, 1.62], [0.134, 2.295, 1.342], [9.187, 5.245, 5.568], [2.841, 2.852, 2.044], [6.111, 9.357, 6.409], [3.427, 8.452, 3.189], [8.391, 3.265, 7.491], [9.912, 0.602, 9.412], [4.46, 0.346, 4.301], [6.715, 1.207, 9.613], [7.768, 0.665, 6.798], [5.693, 2.011, 1.718], [7.009, 10.305, 3.651], [2.121, 0.506, 5.572], [3.757, 10.519, 1.601], [2.798, 5.432, 1.836], [3.885, 7.714, 0.646], [8.683, 8.027, 2.547], [1.017, 7.707, 1.664], [0.152, 4.765, 2.561], [1.378, 10.337, 0.3], [3.728, 4.738, 10.0], [6.224, 4.029, 10.509], [4.737, 10.049, 9.404], [7.074, 8.955, 8.999], [9.761, 10.614, 4.704], [1.568, 7.9, 9.601], [9.045, 5.829, 0.44], [1.461, 0.579, 2.708], [1.016, 4.953, 10.328], [9.165, 3.12, 9.933], [6.428, 3.457, 5.32], [7.147, 6.458, 7.904], [3.761, 1.981, 10.447], [6.354, 6.637, 0.098], [9.796, 9.25, 7.547], [1.031, 7.728, 6.421], [5.386, 4.921, 2.205], [1.012, 2.735, 4.265], [6.31, 6.184, 5.377], [3.006, 3.1, 7.3], [9.836, 6.236, 8.197], [8.831, 2.499, 4.07], [9.529, 8.52, 10.194], [5.792, 4.124, 7.757], [1.272, 5.648, 4.859], [3.726, 6.041, 4.187], [4.574, 7.337, 8.541], [10.542, 1.377, 6.718], [2.209, 5.849, 7.643], [8.858, 0.682, 1.996], [1.162, 8.947, 4.187], [1.335, 2.4, 9.515], [6.208, 9.703, 1.079], [8.456, 8.082, 5.493], [5.872, 7.81, 3.084], [7.749, 5.425, 3.14], [4.888, 1.047, 7.082]], "Sn": [[1.91, 1.569, 0.638], [10.226, 2.358, 8.417], [6.3, 10.632, 8.04], [2.181, 4.176, 8.815], [1.998, 4.358, 3.41], [0.555, 9.935, 6.06], [8.659, 7.766, 8.48], [2.611, 7.834, 7.944], [5.461, 8.3, 10.186], [10.374, 1.405, 3.288], [7.878, 9.956, 5.408], [0.245, 5.763, 6.654], [7.288, 5.167, 1.161], [4.429, 3.611, 0.895], [2.341, 7.442, 4.8], [4.767, 2.915, 6.426], [7.593, 7.157, 3.992], [0.353, 9.588, 9.34], [10.191, 4.191, 0.719], [5.198, 0.66, 0.257], [7.434, 4.884, 6.611], [5.132, 9.766, 2.987], [1.907, 9.379, 2.146], [4.288, 6.714, 2.323]], "Zn": [[5.413, 5.495, 9.177], [9.345, 4.435, 3.758], [1.95, 6.566, 0.326], [9.87, 7.445, 1.144], [2.971, 1.484, 3.843], [8.022, 9.66, 1.969], [9.122, 1.372, 0.272], [8.741, 2.114, 5.938], [7.202, 3.053, 9.127], [7.409, 2.091, 2.638], [5.306, 4.697, 4.247], [5.636, 7.501, 6.766], [1.561, 2.337, 6.182], [3.868, 10.345, 6.037]]}}, "run_times": ["melt and quench on the learned potential PET-MAD-S 1.6 (100 atoms): 3,950 s on 16 vCPUs (AMD EPYC).", "r²SCAN response to a field in our DFT code, 4 runs (100 atoms): 28 to 31 s each on one H100."]}